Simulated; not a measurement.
{"formula": "Sr2Ni9Ge", "space_group": "Cmmm", "property": "plasma frequency and Fermi velocity", "method": {"name": "r²SCAN", "program": "The DFT code and BoltzTraP2 26.3.1", "known_error": "In our tests on 28 metals, its plasma frequencies missed the measured ones by 13% in the median and were mostly too high, most of all in the magnets Fe and FeSn, at 1.7 and 2.6 times the measured."}, "notes": ["BoltzTraP2 interpolated the bands from 1379 irreducible k-points. The sums over the Fermi surface are at 300 K, without spin–orbit coupling. The plasma frequency is Drude's, unscreened. All electrons are taken to have one mean free path λ, which isn't calculated. Correlations that make electrons heavier are left out.", "These are the figures of the magnetic order that is given, and can change much with that order.", "The remaining notes are on the crystal's structure and ground state.", "r²SCAN can give a metal moments that are too large, or that the real one lacks, and can choose the wrong order."], "caution": "The crystal's structure or ground state is in some doubt; see the notes after the results.", "values": {"plasma_frequency_eV": 2.98, "rms_fermi_velocity_1e5_m_per_s": 2.63, "resistivity_times_mean_free_path_1e-16_ohm_m2": 16.4, "lowest_plasma_frequency_eV": 2.7, "highest_plasma_frequency_eV": 3.43, "resistivity_times_mean_free_path_along_best_axis_1e-16_ohm_m2": 13.4, "resistivity_times_mean_free_path_along_worst_axis_1e-16_ohm_m2": 18.7, "spin_polarisation_of_current_percent": 14}, "structure": {"cell": {"a": 5.097, "b": 8.631, "c": 7.829}, "sites": [["Sr", "4k", 0, 0, 0.2408], ["Ni", "2b", 0.5, 0, 0], ["Ni", "4e", 0.25, 0.25, 0], ["Ni", "4f", 0.25, 0.25, 0.5], ["Ni", "8n", 0, 0.3348, 0.2484], ["Ge", "2c", 0.5, 0, 0.5]], "relaxed_in": "r²SCAN", "starting_structure": "a calculated one, made by putting other elements into a structure from the Materials Project or the Crystallography Open Database and relaxing it with the learned potential PET-OMat"}, "ground_state": {"method": "r²SCAN", "program": "dft", "energy_above_hull_meV_per_atom": 78, "magnetic_order": "ferromagnetic", "kind_of_order_is_decided_in_this_method": false}, "notes_on_the_results": {"notes": ["The plasma frequency is 3.43 eV along a, 2.75 along c and 2.70 along b, with a root mean square of 2.98.", "The resistivity times λ is 13.4 × 10⁻¹⁶ Ω m² along a, 18.4 along c and 18.7 along b, with a harmonic mean of 16.4.", "The mean plasma frequency is 2.25 eV for the majority spin and 1.95 eV for the minority spin, which add in squares. In these sums the two spins have 0.19 and 0.52 states per eV and atom, with root-mean-square velocities of 3.88 and 2.00 × 10⁵ m/s. With one relaxation time, the current's spin polarisation is 14%, in favour of the majority spin.", "The remaining notes are on the crystal's structure and ground state.", "The magnetic order is undecided, since the lowest states are too close to rank with confidence."]}, "run_times": {"this_property": ["r²SCAN single point with band energies, 11 runs (12 atoms, 600 k-points, spin-polarised): from 29 s (bands at 93 k-points) to 69 s (bands at 320 k-points) on 16 vCPUs (AMD EPYC), summing to 8.2 min.", "BoltzTraP2, band interpolation and Boltzmann transport, 4 runs (12 atoms, 18 bands): from 8 s (93 irreducible k-points) to 14 s (1,379 irreducible k-points) on 4 vCPUs (AMD EPYC), summing to 38 s.", "Together these used 2.2 vCPU-hours."]}}